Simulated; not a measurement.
{"property": "hyperfine couplings of a paramagnetic defect, as ESR and ENDOR would see them", "host": "monoclinic HfO₂", "formula": "HfO2", "defect": "In on a site of Hf next to Sn on a site of Hf", "symbol": "In_Hf–Sn_Hf", "charge": 0, "spin_S": "1/2", "method": "Every coupling is calculated by DFT, and not measured, in the plane-wave PAW program VASP 6.6.1 (a patched build), with the tensors as in Szász, Hornos, Marsman and Gali (Phys. Rev. B 88, 075202). Each is under its method's name: the screened hybrid HSE06; DD-PBE0, an unscreened hybrid with a share of 1/ε∞ = 0.22 of exact exchange (with ε∞ from r²SCAN in our DFT code); the meta-GGA r²SCAN; or the GGA PBEsol. With less exact exchange a trapped carrier tends to spread further. The cell has 144 sites, on r²SCAN's lattice from our DFT code, with the Γ point alone, a cutoff of 400 eV and the PAW files Hf_sv, In_d, O and Sn_d_GW. The starting structure and the spin came from an earlier search over sites, shapes and spins, in r²SCAN and HSE06 in our DFT code. HSE06 relaxed it at that spin, aiming at forces under 0.05 eV/Å. Each method was then made self-consistent at that one structure and spin, from HSE06's orbitals. The contact term includes VASP's perturbative term for the core's polarisation at O, which VASP finds with a GGA's potential in every method. It leaves out the frozen core's polarisation at Hf, In and Sn. No quadrupole coupling is given for Hf, as the field gradient there depends too much on the PAW file or on spin–orbit coupling. The calculation is scalar-relativistic, with no spin–orbit coupling, and so has no g shift and no orbital term. It has no vibrations either. Nuclear spins, moments and abundances are from EasySpin's table, after Stone (IAEA INDC(NDS)-0658 and 0650).", "lab_check": "For nuclei other than transition-metal guests' own, the method passed its check against 73 measured couplings of 45 centres: HSE06's median error in a coupling's size was 7%, with 65 within 30%. DD-PBE0's was 7%, r²SCAN's 10% and PBEsol's 19%. HSE06's median error in 16 measured quadrupole couplings' sizes was 8%, and 58 of 71 centres had the point group of their source's model. Signs weren't checked, and many of the measured values were read from abstracts or from others' tables. Another 8 measured centres have no finished calculation.", "known_error": "In tests in HSE06 on a few centres, the largest coupling of the atom with the most spin changed by up to 7% in a cell twice as large (5 centres, in SiC, AlN, Si₃N₄ and HfO₂), by up to 3% with a higher cutoff and finer grids (9 centres), and by under 1% when relaxed further (10). In the first two of those tests, weaker couplings changed by up to 11% and 6%. All of those were at the Γ point. For five more centres in smaller cells of InGaZnO₄, In₂O₃ and ZnO, three of them at a mean-value point, the higher cutoff and finer grids changed none by over 4%. In narrower gaps the spin reaches further, and the errors are larger: for Se⁺ in Si, in PBEsol, 512 sites on a mesh changed the nearest Si's coupling by about 20%, and a weaker one by over a factor of two. Each PAW file was tested on a few small radicals or free ions, against all-electron X2C in PySCF in the same functional, with the coupling's operator by our own code. Each isotope below has VASP's error in a for the worst test with s-like spin, and for the worst with pure p or d spin, whose a comes from polarisation alone, where there was such a test. Those errors are percentages of the all-electron HSE06 value, and a positive one lies on the side away from zero. With p or d spin, much of r²SCAN's and PBEsol's difference from HSE06 in a is this error in the core's treatment, so b and the atoms' spins compare the functionals more fairly. The field gradients weren't tested in that way. Quadrupole couplings of B, Zn, Ga, Ge and In may be somewhat off. Searching 61 defects again, with three times the random moves, found a lower state at 7 of their 183 stable charges (4%).", "definitions": "Couplings are for H = S·A·I, with the state's whole spin S, and include the sign of the isotope's magnetic moment. The isotropic part a is the contact term. The axial part b is half of the dipolar principal value of largest size, so an axial tensor has a + 2b along its axis and a − b across it. At g = 2, 28.0 MHz splits a line by 1 mT. Vzz is the electric field gradient's principal value of largest size, and η is |Vxx − Vyy|/|Vzz|. In the methods other than HSE06, b and Vzz are from the principal values whose axes lie nearest to HSE06's. An atom's spin is the net spin, in electrons, of all the space that is nearer to it than to any other atom, so a vacancy's is shared among its neighbours. The parts by angular momentum are those within its PAW sphere, which misses much of a diffuse orbital and can take in some of a neighbour's. Places are in Å from the defect's middle. They and the axes are in the Cartesian frame of the primitive cell below. A small v is a vacancy.", "notes": ["The search met a lower state, at this charge or another, in which the host had rearranged further or another defect had formed. That state wasn't taken as a start."], "structure_in_HSE06": {"in_words": "One In lies on a 7-fold site of Hf, with 7 O at 2.10 to 2.38 Å. One Sn lies on a 7-fold site of Hf, with 7 O at 2.03 to 2.44 Å. Those two atoms are 3.36 Å apart.", "atoms_as_element_x_y_z_spin": ["In 1.32 0.13 -1.03 0.00", "Sn -1.32 -0.13 1.03 0.00", "O -3.04 0.91 0.79 0.00", "O -2.42 -1.66 1.83 0.00", "O 3.18 -0.83 -0.81 0.02", "O -0.63 1.23 2.49 0.00", "O 0.20 -1.33 0.18 0.00", "O -2.06 -0.84 -0.83 0.00", "O 0.67 -1.27 -2.53 0.00", "O -0.26 1.38 -0.08 0.00", "O 2.17 0.97 0.81 0.02", "O 2.62 1.73 -1.84 0.84", "O 0.25 1.34 -2.78 0.00", "O -0.09 -1.28 2.80 0.00"]}, "spin_on_all_atoms_by_element": {"HSE06": {"Hf": -0.03, "In": 0.0, "O": 1.03, "Sn": 0.0}, "DD-PBE0": {"Hf": -0.03, "In": 0.0, "O": 1.03, "Sn": 0.0}, "r²SCAN": {"Hf": -0.04, "In": -0.01, "O": 1.04, "Sn": 0.0}, "PBEsol": {"Hf": -0.04, "In": 0.0, "O": 1.04, "Sn": 0.0}}, "isotopes": {"¹¹⁵In": {"I": "9/2", "γ/2π_MHz/T": 9.386, "Q_barn": 0.77, "natural_abundance_percent": 95.71, "tests_on_radicals": {"with s-like spin": {"all_electron_a_in_HSE06_MHz": 3007, "VASP's_error_percent": {"HSE06": -3, "r²SCAN": 0, "PBEsol": 1}}, "with pure p spin": {"all_electron_a_in_HSE06_MHz": -489, "VASP's_error_percent": {"HSE06": -3, "r²SCAN": 2, "PBEsol": -2}}, "VASP's_error_in_b_in_HSE06_percent": 0}}, "¹¹⁹Sn": {"I": "1/2", "γ/2π_MHz/T": -15.966, "natural_abundance_percent": 8.59, "tests_on_radicals": {"with s-like spin": {"all_electron_a_in_HSE06_MHz": -4108, "VASP's_error_percent": {"HSE06": -2, "r²SCAN": -3, "PBEsol": 4}}, "with pure p spin": {"all_electron_a_in_HSE06_MHz": -1134, "VASP's_error_percent": {"HSE06": -9, "r²SCAN": -22, "PBEsol": 8}}, "VASP's_error_in_b_in_HSE06_percent": 0}}, "¹⁷O": {"I": "5/2", "γ/2π_MHz/T": -5.774, "Q_barn": -0.0256, "natural_abundance_percent": 0.038, "tests_on_radicals": {"with s-like spin": {"all_electron_a_in_HSE06_MHz": -275, "VASP's_error_percent": {"HSE06": 3, "r²SCAN": 15, "PBEsol": 6}}, "with pure p spin": {"all_electron_a_in_HSE06_MHz": -58.8, "VASP's_error_percent": {"HSE06": 5, "r²SCAN": 69, "PBEsol": 19}}, "VASP's_error_in_b_in_HSE06_percent": 2}}, "¹⁷⁷Hf": {"I": "7/2", "γ/2π_MHz/T": 1.728, "Q_barn": 3.37, "natural_abundance_percent": 18.6, "tests_on_radicals": {"with pure d spin": "none", "with s-like spin": {"all_electron_a_in_HSE06_MHz": 511, "VASP's_error_percent": {"HSE06": 10, "r²SCAN": 10, "PBEsol": 12}}, "VASP's_error_in_b_in_HSE06_percent": -7}}}, "about_the_shells": "No symmetry was imposed on the runs. The approximate point group has those of the crystal's operations that keep the nearby atoms within 0.07 Å (0.2 Å in a flexible network, if its bonds match), and the main spins and their couplings within 15%, in HSE06 or on a mesh if one was run. Spins and tensors are averaged over it, since the supercell and its k-point often have less symmetry than the defect. Where they split like nuclei by more than that, the group found is too low. A shell is the nuclei of one element that lie about as far from the defect's middle and whose principal values match within about 5% of the largest, by symmetry or by chance. Its values are their mean, and its place, neighbours and axis are those of one of them. Only the defect's own atoms, those with the most spin and the most strongly coupled are given, and none that lies nearly as close to the defect's image in the next cell. The values are for one frozen structure, whose spin can be gathered on fewer atoms than ESR finds. A real centre that hops or tunnels between like distortions shows their average, and one on another of the host's sites may differ.", "approximate_point_group": "C1", "shells": [{"nucleus": "¹¹⁵In", "count": 1, "role": "the defect's own", "place_Å": "1.32 0.13 -1.03", "from_the_nearest_atom_with_the_most_spin_Å": 2.22, "neighbours": "7 O at 2.10 to 2.38 Å", "spin_on_each_atom": {"HSE06": -0.004, "DD-PBE0": -0.004, "r²SCAN": -0.005, "PBEsol": -0.004}, "spin_in_its_sphere_in_HSE06": {"s": -0.003, "p": -0.005}, "isotropic_a_MHz": {"HSE06": -63.1, "DD-PBE0": -62.9, "r²SCAN": -68.3, "PBEsol": -68.3}, "axial_b_MHz": {"HSE06": -1.68, "DD-PBE0": -1.63, "r²SCAN": -1.72, "PBEsol": -1.21}, "principal_values_in_HSE06_MHz": [-66.4, -61.8, -61.0], "axis_of_b_in_HSE06": "0.62 0.71 -0.34", "quadrupole_coupling_eQVzz/h_MHz": {"HSE06": 120, "DD-PBE0": 118, "r²SCAN": 103, "PBEsol": 90.3}, "η_in_HSE06": 0.15}, {"nucleus": "¹¹⁹Sn", "count": 1, "role": "the defect's own", "place_Å": "-1.32 -0.13 1.03", "from_the_nearest_atom_with_the_most_spin_Å": 5.22, "neighbours": "7 O at 2.03 to 2.44 Å", "spin_on_each_atom": {"HSE06": 0.0, "DD-PBE0": 0.0, "r²SCAN": 0.0, "PBEsol": 0.0}, "isotropic_a_MHz": {"HSE06": 2.55, "DD-PBE0": 2.5, "r²SCAN": 3.53, "PBEsol": 5.03}, "axial_b_MHz": {"HSE06": -0.18, "DD-PBE0": -0.18, "r²SCAN": -0.15, "PBEsol": -0.11}, "principal_values_in_HSE06_MHz": [2.76, 2.7, 2.19], "axis_of_b_in_HSE06": "0.72 0.34 -0.61"}, {"nucleus": "¹⁷O", "count": 1, "role": "the one with the most spin in HSE06", "place_Å": "2.62 1.73 -1.84", "neighbours": "2 Hf at 2.14 to 2.22 Å and 1 In at 2.22 Å", "spin_on_each_atom": {"HSE06": 0.837, "DD-PBE0": 0.818, "r²SCAN": 0.695, "PBEsol": 0.5}, "spin_in_its_sphere_in_HSE06": {"s": 0.012, "p": 0.668}, "isotropic_a_MHz": {"HSE06": -46.2, "DD-PBE0": -43.5, "r²SCAN": -82.3, "PBEsol": -18.5}, "core's_part_of_a_in_HSE06_MHz": 105, "axial_b_MHz": {"HSE06": -124, "DD-PBE0": -121, "r²SCAN": -104, "PBEsol": -72.8}, "principal_values_in_HSE06_MHz": [-294, 78.2, 77.0], "axis_of_b_in_HSE06": "-0.50 0.65 0.57", "quadrupole_coupling_eQVzz/h_MHz": {"HSE06": -14.2, "DD-PBE0": -13.8, "r²SCAN": -11.4, "PBEsol": -6.97}, "η_in_HSE06": 0.16}, {"nucleus": "¹⁷O", "count": 1, "place_Å": "2.98 0.93 -4.37", "from_the_nearest_atom_with_the_most_spin_Å": 2.68, "neighbours": "3 Hf at 2.04 to 2.19 Å", "spin_on_each_atom": {"HSE06": 0.06, "DD-PBE0": 0.065, "r²SCAN": 0.08, "PBEsol": 0.084}, "spin_in_its_sphere_in_HSE06": {"s": 0.002, "p": 0.055}, "isotropic_a_MHz": {"HSE06": -12.0, "DD-PBE0": -11.6, "r²SCAN": -15.2, "PBEsol": -7.21}, "core's_part_of_a_in_HSE06_MHz": 8.91, "axial_b_MHz": {"HSE06": -10.7, "DD-PBE0": -11.3, "r²SCAN": -13.4, "PBEsol": -13.1}, "principal_values_in_HSE06_MHz": [-33.3, -1.58, -1.11], "axis_of_b_in_HSE06": "-0.18 -0.07 0.98", "quadrupole_coupling_eQVzz/h_MHz": {"HSE06": -1.56, "DD-PBE0": -1.61, "r²SCAN": -1.7, "PBEsol": -1.48}, "η_in_HSE06": 0.96}, {"nucleus": "¹⁷O", "count": 1, "place_Å": "3.07 4.26 -0.79", "from_the_nearest_atom_with_the_most_spin_Å": 2.77, "neighbours": "3 Hf at 2.03 to 2.16 Å", "spin_on_each_atom": {"HSE06": 0.05, "DD-PBE0": 0.054, "r²SCAN": 0.069, "PBEsol": 0.075}, "spin_in_its_sphere_in_HSE06": {"s": 0.001, "p": 0.046}, "isotropic_a_MHz": {"HSE06": -8.26, "DD-PBE0": -7.91, "r²SCAN": -11.3, "PBEsol": -4.65}, "core's_part_of_a_in_HSE06_MHz": 7.49, "axial_b_MHz": {"HSE06": -8.95, "DD-PBE0": -9.52, "r²SCAN": -11.7, "PBEsol": -11.8}, "principal_values_in_HSE06_MHz": [-26.1, 0.89, 0.49], "axis_of_b_in_HSE06": "0.42 0.91 0.01", "quadrupole_coupling_eQVzz/h_MHz": {"HSE06": -1.23, "DD-PBE0": -1.26, "r²SCAN": -1.37, "PBEsol": -1.24}, "η_in_HSE06": 0.54}, {"nucleus": "¹⁷⁷Hf", "count": 1, "place_Å": "4.39 2.90 -1.52", "from_the_nearest_atom_with_the_most_spin_Å": 2.14, "neighbours": "7 O at 2.03 to 2.21 Å", "spin_on_each_atom": {"HSE06": -0.013, "DD-PBE0": -0.013, "r²SCAN": -0.014, "PBEsol": -0.01}, "spin_in_its_sphere_in_HSE06": {"s": -0.001, "p": -0.001, "d": -0.014}, "isotropic_a_MHz": {"HSE06": -18.7, "DD-PBE0": -18.3, "r²SCAN": -17.7, "PBEsol": -12.8}, "axial_b_MHz": {"HSE06": -0.78, "DD-PBE0": -0.74, "r²SCAN": -0.65, "PBEsol": -0.39}, "principal_values_in_HSE06_MHz": [-20.3, -18.5, -17.4], "axis_of_b_in_HSE06": "0.81 0.58 -0.05"}, {"nucleus": "¹⁷⁷Hf", "count": 1, "place_Å": "1.77 2.46 -3.76", "from_the_nearest_atom_with_the_most_spin_Å": 2.22, "neighbours": "7 O at 2.04 to 2.22 Å", "spin_on_each_atom": {"HSE06": -0.012, "DD-PBE0": -0.012, "r²SCAN": -0.012, "PBEsol": -0.009}, "spin_in_its_sphere_in_HSE06": {"p": -0.001, "d": -0.012}, "isotropic_a_MHz": {"HSE06": -15.2, "DD-PBE0": -14.8, "r²SCAN": -14.7, "PBEsol": -11.3}, "axial_b_MHz": {"HSE06": -0.71, "DD-PBE0": -0.69, "r²SCAN": -0.62, "PBEsol": -0.37}, "principal_values_in_HSE06_MHz": [-16.6, -14.9, -14.0], "axis_of_b_in_HSE06": "0.36 -0.50 0.79"}, {"nucleus": "¹⁷O", "count": 1, "place_Å": "2.17 0.97 0.81", "from_the_nearest_atom_with_the_most_spin_Å": 2.8, "neighbours": "2 Hf at 2.01 to 2.04 Å and 1 In at 2.20 Å", "spin_on_each_atom": {"HSE06": 0.022, "DD-PBE0": 0.025, "r²SCAN": 0.045, "PBEsol": 0.059}, "spin_in_its_sphere_in_HSE06": {"s": 0.001, "p": 0.021}, "isotropic_a_MHz": {"HSE06": -2.75, "DD-PBE0": -2.71, "r²SCAN": -5.83, "PBEsol": -2.68}, "core's_part_of_a_in_HSE06_MHz": 3.4, "axial_b_MHz": {"HSE06": -4.38, "DD-PBE0": -4.83, "r²SCAN": -7.84, "PBEsol": -9.37}, "principal_values_in_HSE06_MHz": [-11.5, 1.66, 1.61], "axis_of_b_in_HSE06": "-0.21 -0.47 0.86", "quadrupole_coupling_eQVzz/h_MHz": {"HSE06": 0.75, "DD-PBE0": 0.7, "r²SCAN": 0.54, "PBEsol": 0.45}, "η_in_HSE06": 0.43}], "agreement_between_methods": {"about": "Each is against HSE06. The overlap is 1 − Σ|s − s′|/Σ(|s| + |s′|) over all atoms, and is 1 where their spins are the same. The counts and the mean are over the shells above that have a principal value of 5 MHz or more in HSE06, and the mean is of the changes' sizes, in the principal value whose axis lies nearest to that of HSE06's largest. DD-PBE0 has nearly HSE06's share of exact exchange in this host, so their agreement is little test.", "DD-PBE0": {"overlap_of_the_atoms'_spins": 0.98, "shells_with_the_same_sign_of_a": "7 of 7", "same_strongest_shell": true, "mean_change_in_the_largest_principal_value_percent": 3}, "r²SCAN": {"overlap_of_the_atoms'_spins": 0.86, "shells_with_the_same_sign_of_a": "7 of 7", "same_strongest_shell": true, "mean_change_in_the_largest_principal_value_percent": 24}, "PBEsol": {"overlap_of_the_atoms'_spins": 0.67, "shells_with_the_same_sign_of_a": "7 of 7", "same_strongest_shell": true, "mean_change_in_the_largest_principal_value_percent": 29}}, "host_crystal": {"space_group": "P2_1/c", "primitive_cell_Å": ["5.1136 0.0000 -0.0068", "0.0000 5.1816 0.0000", "-0.8647 0.0000 5.2237"], "supercell_matrix": [[-1, 2, -1], [1, 2, 1], [2, -1, -1]], "nearest_image_Å": 12.4}, "run_times": ["a rough start in PBEsol or PBEsol+U, an HSE06 relaxation, and the couplings in HSE06 and then in the three other methods, in VASP (144 atoms): 12,611 s on 16 vCPUs (Intel Xeon)."]}